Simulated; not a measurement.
{"material": "ScBi", "space_group": "Fm-3m (225)", "method": "Plane-wave PAW DFT in our DFT code, on a perfect, fully ordered crystal, which may really be disordered, or stable only at another pressure or temperature. The main method, r²SCAN, relaxed it at 0 K within its space group, and searched its primitive cell for a lower electronic or magnetic state. Its Fermi surface is in r²SCAN, PBEsol, LAK (the meta-GGA of Lebeda, Aschebrock and Kümmel), HSE06 and r²SCAN with spin–orbit coupling, all from that structure and any moments, with no further search. Spin–orbit coupling is left out unless it's named. The interpolated bands were cut into sheets at a row of energies, for a thermal mean at 295 K, and Chambers's formula was summed over the electrons' semiclassical orbits on them, without magnetic breakdown. Except in any section on phonons, the scattering isn't calculated. Every state is assumed to have either the same mean free path λ or the same relaxation time, whose size then cancels from the weak-field Hall coefficient.", "definitions": "The Hall tensor R is that of E = (R B) × J, and is negative for electrons. Its mean is a third of its trace. The Hall density is 1/|eR|, from that mean, and counts the carriers only for a single round pocket. ρλ is the resistivity times an equal path, and its mean is that of the mean conductivity. The Hall mobility is the size of the mean R over the mean resistivity, so in an anisotropic metal it mixes directions. It's left out where the anisotropy is extreme, or puts it above the mobility for every choice of axes. The ballistic conductance is per area of the named plane. x lies along a, y in the plane of a and b, and z at right angles to both.", "tests": "Our tests, as shares of a Hall tensor's largest component (or of 0.5e-10 m³/C, if that is more), for assumed scattering: in the main method, finer meshes and sheets moved about 4,000 metals' tensors at 0 K by a median 0.3%, about one in 100 by over 10%, and the worst by 56%. Our own sum over the triangles stands in for the orbits where the usual sheets failed, where ρλ differs over tenfold between directions, or where the tensors at 0 and 295 K lie very far apart. In PBEsol, VASP with BoltzTraP2 repeated 131 cells of up to 8 atoms within a median 2.5% for equal paths and 5% for equal times, though a tenth were over about 20% off, and the worst 73%. The finer settings moved the mean transverse magnetoresistance at 100 T nm by a median 0.3% of itself and up to 20%, where it's over 0.001%. HSE06's k-mesh is twice as coarse as the others', and neither it nor the phonons' meshes were tested.", "lab_check": "Our Hall coefficients missed their lab check, which was fixed beforehand for equal paths. In 15 nonmagnetic compounds at room temperature, two of them silicides and none an aluminide, the main method's differed from the measured ones by a median 59%, with one sign wrong, and 5 of 14 elements' signs were wrong too. For equal times the compounds' differed by 57%, with no sign wrong. With the phonons' own scattering they differed by 39%, with no sign wrong, in the 14 that gave a value. Most of the measurements are of films or were read off figures, and three doubtful ones were left out. Other studies of three of our worst misses, which we looked for only afterwards, differ from those used by up to tenfold and lie nearer to ours, so these figures may overstate our errors up to twofold.", "series": ["Crystals in Fm-3m with 1 Bi and 1 X in the primitive cell: Hall coefficients", "Crystals in Fm-3m with 1 Sc and 1 X in the primitive cell: Hall coefficients"], "doubts": ["Dispersion may matter to its structure, and was left out, so any weakly bound layers or chains may lie too far apart.", "Some of these results are doubtful; see the notes after them."], "with_the_phonons'_scattering": {"method": "The linearised Boltzmann equation was solved at 295 K, at each functional's own 0 K lattice and without spin–orbit coupling, with harmonic phonons and their couplings from density-functional perturbation theory. It leaves out thermal expansion, anharmonicity, defects and all other scattering. The mean free path is ρλ over the resistivity, averaged over three axes.", "by_method": {"r²SCAN": {"Hall_coefficient_1e-10_m3_C": 9.27, "resistivity_uohm_cm": 19.6, "mean_free_path_nm": 27.3, "Hall_mobility_cm2_V_s": 47.0, "cell_lengths_A": [6.011, 6.011, 6.011]}, "PBEsol": {"Hall_coefficient_1e-10_m3_C": 7.54, "resistivity_uohm_cm": 17.6, "mean_free_path_nm": 22.3, "Hall_mobility_cm2_V_s": 43.0, "cell_lengths_A": [5.94, 5.94, 5.94]}, "RPBE": {"Hall_coefficient_1e-10_m3_C": 9.9, "resistivity_uohm_cm": 21.9, "mean_free_path_nm": 21.5, "Hall_mobility_cm2_V_s": 45.0, "cell_lengths_A": [6.095, 6.095, 6.095]}}, "the_resistivity's_lab_check": "This method missed its lab check. At room temperature the main method differed from the measured phonon-limited resistivities of 10 compounds by a factor of 1.6 on average (7 too low). Studies of one compound can differ by 70%. It differed from 16 less certain values, most of which include defects' resistance, by a factor of 1.9 on average (15 too low)."}, "Hall_coefficient_at_295_K_for_assumed_scattering_1e-10_m3_C": {"r²SCAN": {"equal_mean_free_paths": -6.4, "equal_relaxation_times": 15.9}, "PBEsol": {"equal_mean_free_paths": -4.96, "equal_relaxation_times": 6.99}, "LAK": {"equal_mean_free_paths": -5.81, "equal_relaxation_times": 11.8}, "HSE06": {"equal_mean_free_paths": -7.36, "equal_relaxation_times": 21.1}, "r²SCAN with spin–orbit coupling": {"equal_mean_free_paths": -9.2, "equal_relaxation_times": 2.92}}, "its_mean_for_equal_paths": {"sign": "All 5 methods with a value have it negative, though they share that assumption.", "range_across_methods_1e-10_m3_C": 4.24, "as_percent_of_their_mean_size": 63.0, "equal_times_give_the_opposite_sign_in": ["r²SCAN", "PBEsol", "LAK", "HSE06", "r²SCAN with spin–orbit coupling"]}, "by_band_in_r²SCAN_for_equal_paths": {"about": "The bands near the Fermi level, upwards in energy, but for those with next to no part. Two that a screw axis sticks together on a face of the zone count as one.", "bands": [{"percent_of_the_conductivity": 7.7, "part_of_the_mean_Hall_coefficient_1e-10_m3_C": 4.75}, {"percent_of_the_conductivity": 17.6, "part_of_the_mean_Hall_coefficient_1e-10_m3_C": 7.51}, {"percent_of_the_conductivity": 19.8, "part_of_the_mean_Hall_coefficient_1e-10_m3_C": 7.72}, {"percent_of_the_conductivity": 54.9, "part_of_the_mean_Hall_coefficient_1e-10_m3_C": -26.4}]}, "magnetoresistance": {"about": "The rise of the resistivity in a field, in % and to no finer than 0.001, for equal paths. It depends only on the field times the path. A mean is over fields and currents along x, y and z. These values have no lab check.", "transverse_mean": {"r²SCAN": {"100 T nm": 1.3, "1000 T nm": 75.0}, "PBEsol": {"100 T nm": 1.2, "1000 T nm": 62.0}, "LAK": {"100 T nm": 1.2, "1000 T nm": 69.0}, "HSE06": {"100 T nm": 1.4, "1000 T nm": 83.0}, "r²SCAN with spin–orbit coupling": {"100 T nm": 1.0, "1000 T nm": 59.0}}, "longitudinal_mean": {"r²SCAN": {"100 T nm": 0.096, "1000 T nm": 1.7}, "PBEsol": {"100 T nm": 0.1, "1000 T nm": 2.2}, "LAK": {"100 T nm": 0.1, "1000 T nm": 1.8}, "HSE06": {"100 T nm": 0.1, "1000 T nm": 1.7}, "r²SCAN with spin–orbit coupling": {"100 T nm": 0.067, "1000 T nm": 1.9}}}, "Fermi_surface": {"r²SCAN": {"rho_lambda_1e-16_ohm_m2": 53.5, "mean_speed_1e5_m_s": 6.71, "ballistic_conductance_1e15_S_m2": {"(001)": 0.136, "(110)": 0.139, "(111)": 0.142}}, "PBEsol": {"rho_lambda_1e-16_ohm_m2": 41.9, "mean_speed_1e5_m_s": 6.49, "ballistic_conductance_1e15_S_m2": {"(001)": 0.172, "(110)": 0.178, "(111)": 0.182}}, "LAK": {"rho_lambda_1e-16_ohm_m2": 48.8, "mean_speed_1e5_m_s": 6.85, "ballistic_conductance_1e15_S_m2": {"(001)": 0.149, "(110)": 0.153, "(111)": 0.156}}, "HSE06": {"rho_lambda_1e-16_ohm_m2": 60.7, "mean_speed_1e5_m_s": 7.59, "ballistic_conductance_1e15_S_m2": {"(001)": 0.12, "(110)": 0.123, "(111)": 0.125}}, "r²SCAN with spin–orbit coupling": {"rho_lambda_1e-16_ohm_m2": 46.8, "mean_speed_1e5_m_s": 6.3, "ballistic_conductance_1e15_S_m2": {"(001)": 0.155, "(110)": 0.159, "(111)": 0.163}}}, "at_0_K": {"Hall_coefficient_1e-10_m3_C": {"r²SCAN": {"equal_mean_free_paths": -6.56, "equal_relaxation_times": 15.8}, "PBEsol": {"equal_mean_free_paths": -5.04, "equal_relaxation_times": 6.95}, "LAK": {"equal_mean_free_paths": -5.93, "equal_relaxation_times": 11.7}, "HSE06": {"equal_mean_free_paths": -7.52, "equal_relaxation_times": 21.0}, "r²SCAN with spin–orbit coupling": {"equal_mean_free_paths": -9.33, "equal_relaxation_times": 2.84}}, "largest_change_of_a_component_with_finer_meshes_and_sheets_in_r²SCAN": {"equal_mean_free_paths": {"1e-10_m3_C": 0.023, "percent_of_the_largest_component": 0.4}, "equal_relaxation_times": {"1e-10_m3_C": 0.019, "percent_of_the_largest_component": 0.1}}}, "copper_calculated_likewise": {"Hall_coefficient_at_295_K_1e-10_m3_C": {"with_the_phonons'_scattering": {"r²SCAN": -0.399, "PBEsol": -0.389, "RPBE": -0.477}, "equal_mean_free_paths": {"r²SCAN": -0.357, "PBEsol": -0.358, "LAK": -0.35, "HSE06": -0.375}, "equal_relaxation_times": {"r²SCAN": -0.452, "PBEsol": -0.453, "LAK": -0.444, "HSE06": -0.472}}, "transverse_magnetoresistance_at_100_T_nm_percent": {"r²SCAN": 0.027, "PBEsol": 0.027, "LAK": 0.027, "HSE06": 0.028}}, "structure_in_r²SCAN": {"conventional_cell": {"lengths_A": [6.0106, 6.0106, 6.0106], "angles_deg": [90.0, 90.0, 90.0]}, "primitive_vectors_A": [[0.0, 3.0053, 3.0053], [3.0053, 0.0, 3.0053], [3.0053, 3.0053, 0.0]], "fractional_sites": [["Sc", 0.0, 0.0, 0.0], ["Bi", 0.5, 0.5, 0.5]]}, "notes_on_the_results": {"doubts": ["The mean Hall coefficient's sign depends on the scattering: r²SCAN's for equal paths is the opposite of that for equal times and the phonons' own scattering in r²SCAN, PBEsol and RPBE, and so may be wrong.", "In r²SCAN its bands' parts of the mean Hall coefficient for equal paths nearly cancel, so unequal scattering could change even its sign."]}, "run_times": ["r²SCAN relaxation of the crystal, with a search for lower electronic states, in our DFT code (2 atoms): 14 s on 32 vCPUs (AMD EPYC).", "r²SCAN Fermi sheets at 295 K, with their orbits in a magnetic field, in our DFT code (2 atoms): 20 s on 16 vCPUs (AMD EPYC).", "r²SCAN Fermi sheets at 0 K, with their orbits in a magnetic field, in our DFT code, 2 runs (2 atoms): 5 to 7 s each on 16 vCPUs (AMD EPYC, AMD EPYC 9755).", "PBEsol Fermi sheets at 295 K, with their orbits in a magnetic field, in our DFT code (2 atoms): 10 s on 16 vCPUs (AMD EPYC).", "PBEsol Fermi sheets at 0 K, with their orbits in a magnetic field, in our DFT code (2 atoms): 6 s on 16 vCPUs (AMD EPYC 9755).", "LAK Fermi sheets at 295 K, with their orbits in a magnetic field, in our DFT code (2 atoms): 23 s on 16 vCPUs (AMD EPYC).", "LAK Fermi sheets at 0 K, with their orbits in a magnetic field, in our DFT code (2 atoms): 7 s on 16 vCPUs (AMD EPYC).", "HSE06 Fermi sheets at 295 K, with their orbits in a magnetic field, in our DFT code (2 atoms): 24 s on 16 vCPUs (Intel Xeon).", "HSE06 Fermi sheets at 0 K, with their orbits in a magnetic field, in our DFT code (2 atoms): 14 s on 16 vCPUs (AMD EPYC 9755).", "r²SCAN with spin–orbit coupling Fermi sheets at 295 K, with their orbits in a magnetic field, in our DFT code (2 atoms): 18 s on 16 vCPUs (Intel Xeon).", "r²SCAN with spin–orbit coupling Fermi sheets at 0 K, with their orbits in a magnetic field, in our DFT code (2 atoms): 9 s on 16 vCPUs (AMD EPYC 9755).", "r²SCAN phonons and their Hall coefficient, in our DFT code (2 atoms): 574 s on 32 vCPUs (AMD EPYC 9755).", "PBEsol relaxation of the crystal, with a search for lower electronic states, in our DFT code (2 atoms): 18 s on 32 vCPUs (Intel Xeon).", "PBEsol phonons and their Hall coefficient, in our DFT code (2 atoms): 530 s on 32 vCPUs (Intel Xeon).", "RPBE relaxation of the crystal, with a search for lower electronic states, in our DFT code (2 atoms): 17 s on 32 vCPUs (AMD EPYC 9755).", "RPBE phonons and their Hall coefficient, in our DFT code (2 atoms): 745 s on 32 vCPUs (Intel Xeon)."]}